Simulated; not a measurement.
{"material": "amorphous Ta₈₂Zr₁₀Si₈ oxide", "nominal_atomic_percent": {"O": 70.67, "Si": 2.35, "Ta": 24.05, "Zr": 2.93}, "how_its_cells_were_made": "The learned potential PET-MAD-S 1.6 cooled 6 melts of about 100 atoms (starting temperature 4200 to 4500 K) at 92 to 99 K/ps, with its pressure corrected to DFT's, to 45% of their starting temperature, and then to 300 K in a few ps. VASP, in r²SCAN+rVV10 without spin, then relaxed each glass's atoms and volume at 0 K. Springs kept the hot anions from pairing. So fast a quench leaves more disorder than a real glass has, and the composition may really crystallise or unmix.", "cell": "Number 4 of 6. One cell's values scatter about the glass's.", "atoms_in_the_cell": {"O": 70, "Si": 2, "Ta": 24, "Zr": 3}, "structure": {"method": "A learned potential's quench, last relaxed in r²SCAN+rVV10 by our DFT code.", "cubic_cell_side_angstrom": 11.086, "positions_angstrom": {"O": [[6.51, 7.7, 10.67], [10.2, 5.0, 1.57], [2.69, 4.54, 4.78], [7.27, 10.01, 6.47], [6.39, 1.22, 5.92], [8.92, 2.26, 3.87], [9.7, 6.97, 6.38], [0.32, 6.68, 0.11], [9.23, 1.02, 6.59], [6.92, 1.5, 2.27], [11.05, 3.97, 7.54], [4.1, 0.1, 6.38], [2.21, 0.24, 0.88], [1.6, 5.01, 2.35], [7.41, 7.82, 8.22], [7.26, 1.66, 10.56], [5.94, 3.29, 4.2], [6.47, 4.22, 10.09], [10.4, 11.03, 3.56], [0.53, 10.43, 6.15], [4.08, 6.31, 6.38], [0.04, 3.98, 4.52], [10.97, 10.97, 9.6], [7.02, 7.21, 2.43], [1.83, 7.93, 1.92], [8.37, 8.47, 4.54], [2.21, 8.22, 6.02], [4.97, 9.0, 6.53], [3.85, 10.84, 9.96], [1.53, 1.67, 4.47], [4.75, 5.63, 0.22], [9.14, 8.9, 10.46], [4.87, 2.39, 9.53], [6.56, 10.44, 10.99], [0.67, 1.52, 7.75], [7.53, 4.3, 2.38], [5.39, 9.23, 3.74], [2.96, 3.98, 8.47], [9.51, 6.12, 9.22], [4.34, 8.48, 1.1], [1.0, 6.04, 6.49], [8.88, 5.42, 4.13], [5.05, 5.98, 8.82], [4.78, 0.64, 3.9], [3.58, 7.16, 3.77], [8.41, 3.96, 6.04], [3.41, 2.79, 2.69], [5.83, 0.15, 8.45], [3.25, 3.7, 0.06], [0.87, 6.81, 4.09], [1.03, 2.54, 1.9], [8.41, 6.11, 0.3], [9.03, 3.55, 10.26], [2.35, 10.02, 3.62], [2.25, 10.18, 8.31], [4.63, 8.44, 8.83], [6.77, 7.02, 6.06], [4.6, 1.45, 1.0], [8.66, 0.07, 8.79], [9.79, 9.29, 7.29], [9.85, 7.34, 2.47], [7.51, 2.62, 8.23], [0.67, 7.71, 8.77], [2.76, 7.02, 10.22], [1.81, 1.8, 10.07], [0.58, 4.13, 10.13], [1.37, 9.13, 10.81], [7.35, 10.78, 4.04], [9.38, 0.94, 1.13], [8.22, 9.91, 1.86]], "Si": [[1.28, 7.61, 10.25], [7.55, 3.08, 9.8]], "Ta": [[7.47, 0.93, 7.41], [0.5, 6.56, 2.26], [2.47, 6.42, 5.3], [4.14, 10.18, 8.0], [5.44, 0.79, 10.48], [5.37, 7.2, 7.33], [8.26, 8.28, 6.45], [3.36, 8.62, 2.72], [7.83, 3.72, 4.27], [8.21, 7.43, 9.94], [4.64, 7.32, 10.65], [2.53, 2.15, 0.92], [0.96, 11.04, 4.42], [5.63, 10.6, 5.31], [1.74, 10.83, 10.14], [10.47, 0.12, 7.7], [1.59, 3.55, 3.6], [7.24, 8.95, 3.14], [4.5, 4.25, 9.82], [1.27, 3.19, 8.64], [8.64, 0.68, 2.83], [5.23, 2.08, 2.92], [8.46, 5.95, 2.27], [10.11, 5.05, 10.69]], "Zr": [[8.52, 10.83, 10.84], [0.45, 8.04, 6.9], [10.21, 4.96, 6.01]]}}, "density": {"method": "The volume that VASP's r²SCAN+rVV10 gave after the learned potential's quench.", "known_error": "It was 4% from the measured density (root mean square) in 45 oxide glasses and dense films.", "g_per_cm3": 7.06}, "thermal_conductivity": {"method": "Calculated by the harmonic theory of Allen and Feldman, in r²SCAN+rVV10 without spin, by our plane-wave PAW DFT code. That relaxed the cell's atoms again at its volume, to 0.003 eV/Å, and found its force constants by perturbation theory, at 500 eV and Γ. They were interpolated to 4×4×4 wavevectors, with the long-ranged forces of the Born charges. A mode's diffusivity sums its couplings to the others by the heat flux, and we gave that sum's delta function a Gaussian's standard deviation of 1.2 meV, which is four spacings of the lower half of the modes. The modes have Bose–Einstein statistics, and the structure is frozen at every temperature. Anharmonicity, the long free paths of sound waves, any electrons' heat and a film's interfaces are left out.", "known_error": "It usually reads low, and it failed its check on films. For about 55 bulk oxide glasses at room temperature, it gave a median 0.8 of the measured value, and 0.65 to 1.1 for eight in ten. About a quarter of those were measured as diffusivities, which we multiplied by our own heat capacities. For 19 oxide and nitride films the median was 0.8 too, but that range was 0.5 to 1.6, and it predicted the changes between one laboratory's films no better than assuming none. In–Zn and In–Ga–Zn oxides read 0.45 to 0.75, and no oxide of Hf or Zr could be checked. Other temperatures are nearly unchecked, and the cold values can be much lower still, as Si₃N₄'s was at 100 K.", "at_300_k_w_per_m_k": 0.605, "along_x_y_and_z_at_300_k_w_per_m_k": [0.618, 0.613, 0.585], "by_temperature_w_per_m_k": {"100 K": 0.308, "150 K": 0.416, "200 K": 0.498, "250 K": 0.559, "300 K": 0.605, "400 K": 0.666, "500 K": 0.701, "600 K": 0.723}}, "dielectric_response": {"method": "Perturbation theory in r²SCAN+rVV10 by our DFT code, on a shifted 2×2×2 mesh, with the ions' part from the harmonic modes at Γ. One soft mode can dominate that part in a cell.", "known_error": "These weren't themselves checked against measurements. In 356 oxide cells both constants were a median 2% above those of a method in VASP, whose static constant erred by about 25% against measured oxides. That one was 1.6 to 1.8 times too high for five of nine films with much La or Zr, and only 0.4 to 0.6 of the four highest measured constants, those of Nb₂O₅, SrTa₂O₆, LaLuO₃ and a bismuth borate.", "electronic_dielectric_constant": 4.12, "static_dielectric_constant": 16.1, "mean_born_charges_e": {"O": -2.39, "Si": 4.09, "Ta": 5.98, "Zr": 5.29}}, "run_times": ["r²SCAN+rVV10 relaxation, perturbation theory with a field and Allen–Feldman sums in our DFT code (99 atoms): 610 s on 16 vCPUs (AMD EPYC)."]}